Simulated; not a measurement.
{"formula": "ZnO", "crystal": "ZnO", "space_group": "P6_3mc", "property": "how much a point defect lowers the lattice thermal conductivity", "of": {"defect": "Sb on Zn's site", "site": "2b (0.3333, 0.6667, -0.0003)", "charge": 1, "unpaired_electrons": 0, "guest's_distance_from_that_site_in_r²SCAN_Å": 0.24, "masses_amu": {"Sb": 121.8, "Zn": 65.4}, "1e20_per_cm3_as_percent_of_the_atoms": 0.12}, "series": ["Defects on Zn's site in ZnO, at a charge of +1, as scatterers of heat", "Sb on Zn's site in ZnO, at each charge, as a scatterer of heat", "Sb on Zn's site in different crystals, at a charge of +1, as a scatterer of heat"], "method": {"programs": "VASP 6.6.1 for the forces, phono3py 4.13 for three-phonon scattering and the Boltzmann equation, FourPhonon 1.3 for four-phonon scattering, and our own scripts for the sum over the three lowest branches, isotope scattering (by Tamura's formula), relaxations, force constants and T-matrix", "steps": ["The defect's spin and starting structure were taken from a separate search of ours in VASP, among several structures.", "It was relaxed in r²SCAN in supercells of 72 and 192 sites, and from r²SCAN's structure in HSE06 and in PBEsol in 72, each at that method's own lattice constants, in a uniform background charge. Since one k-point can distort a defect in the small supercell, r²SCAN relaxed it there with 3 symmetric ones, and the force that one alone then leaves was taken out of the other two methods' relaxations. Its distances and stretching constants are given for the large supercell in r²SCAN, and for the small one in the other two.", "In each of those, force constants were calculated for the guest and its first neighbours, and for any far-moved or spin-bearing atoms and their neighbours, by moves of ±0.02 Å, with symmetry used for equivalent atoms. In r²SCAN's small supercell that was done for the nearest 18 atoms, out to about the second neighbours, and every method takes the outer ones' part from there. HSE06 and PBEsol take the change from the small supercell to the large one from r²SCAN. Further out, to about 9 Å, the change in the force constants comes from the defect's strain and the pure crystal's third-order constants.", "Each phonon's rate of scattering is the T-matrix's, which holds to all orders for one defect in an endless crystal (after Mingo and others, 2010). It's averaged over the defect's orientations, multiplied by the concentration, and added to the phonon's other rates. A rate that is given for a frequency is a weighted mean over the phonons within about 12% of it, each scaled to it as the fourth power (or within about 20% and as the square, for the pure crystal's). So near a sharp resonance it can be far from the rate at that very frequency. Mass and bonds interfere, so their separate parts don't add up to the whole. A resonance here is a frequency at which one scattering channel's phase shift rises through an odd multiple of π/2, where that channel scatters as strongly as it can. It may be sharp or very broad, and is counted only if the shift goes on by at least 0.1π before it falls back. The shifts are found with the crystal's spectrum smoothed over about 0.2% of its highest frequency, so a resonance that needs a sharper feature of that spectrum, such as a flat band's edge, isn't counted. In 200 tests on coarser grids of frequencies and wavevectors, 96% gave the same result within 3%. In the others the lowest resonance moved by up to 60%, or was found on only one grid.", "The pure crystal was relaxed in each method, at 0 K and with no thermal expansion. HSE06's was relaxed in r²SCAN with the hybrid's change in the forces and stress added, as found in a supercell of 72 atoms.", "Its harmonic force constants come from moving each atom by ±0.02 Å, in r²SCAN in a supercell of 192 atoms. HSE06's and PBEsol's are those, plus the method's own difference from r²SCAN in 72 atoms. Each supercell has one k-point, away from Γ, and a cutoff of 420 eV. The dipoles' long-range part has VASP's Born charges in PBEsol, and the electronic permittivity in r²SCAN from our DFT code. It's multiplied by 1.09 in HSE06 and 0.88 in PBEsol, as fitted to their distant force constants.", "Its third- and fourth-order constants were fitted to the forces in small, randomly shaken supercells, in r²SCAN and in PBEsol. HSE06 has no fit of its own. It takes r²SCAN's, with the third order multiplied by 0.94, the ratio of the two methods' cubic forces in one shaken supercell.", "The conductivity is the lattice's alone, with three-phonon, four-phonon and natural isotope scattering, and is a mean over directions unless one is named. Relaxation times were summed over a mesh of 10,625 wavevectors, except in the three lowest branches, which our own script summed over 6,000 distinct ones that crowd towards Γ. There the three- and four-phonon rates are interpolated, with the three-phonon ones near Γ calculated on meshes two and four times as fine. For longer waves than were calculated, both are taken to fall as the square of the frequency. What the full solution of the Boltzmann equation adds to the relaxation times' result was taken from a mesh of 2,025 wavevectors, and the tunnelling between branches was added."], "known_error": "This method missed our pass mark against measurements at 300 K. For 11 impurities that give few free carriers, r²SCAN's added thermal resistivity is typically off by a factor of 1.6, either way, where the mark was 1.5. The worst three are off by 2.5 to 3, and the conductivity itself typically by 22%. Of 21 pairs of their samples that differ clearly, 15 are in the right order. A twelfth impurity gave no result. No oxide is in that check. It's much worse for dopants that give free carriers. For five in Si, 3C-SiC and GaN, the measured added resistivity is typically four times r²SCAN's, and can be far more, probably because the carriers' own scattering is left out. So these values aren't those of a crystal with that many free carriers. The change in the force constants is cut off beyond the nearest atoms, in every method alike. Against r²SCAN's own forces for a frozen sound wave, on ten dopants, that put the bonds' part of the scattering off by about 10% in the middle of the acoustic band, and by a typical factor of 1.5 (2.7 at worst) at the lowest frequencies tested, either way. Against published calculations of 12 defects, r²SCAN's added resistivity is within 40% for nine. For three shallow dopants it's about two to four times smaller than theirs, which we haven't explained."}, "results": {"r²SCAN": {"mean_conductivity_at_300_K_without_free_carriers_W_per_m_K": {"pure": 45.6, "1e17 per cm³": 45.4, "1e18 per cm³": 44.1, "1e19 per cm³": 36.8, "1e20 per cm³": 21.0, "1e21 per cm³": 6.39}, "defects_per_cm3_that_lower_it_by": {"a tenth": 3.7e+18, "half": 7.9e+19}, "with_1e20_defects_per_cm3": {"fall_at_300_K_percent": 54, "added_thermal_resistivity_at_300_K_m_K_per_kW": 26, "conductivity_at_300_K_with_part_of_the_scattering_W_per_m_K": {"the change of mass alone": 37.5, "the change of the bonds alone": 21.6}, "other_conductivities_W_per_m_K": {"across c, at 300 K": {"pure": 44.1, "with_defects": 20.2}, "along c, at 300 K": {"pure": 48.6, "with_defects": 22.5}, "at 200 K": {"pure": 77.9, "with_defects": 27.2}, "at 400 K": {"pure": 31.5, "with_defects": 16.9}, "at 600 K": {"pure": 18.9, "with_defects": 12.0}, "with boundaries that limit free paths to 20 nm, at 300 K": {"pure": 11.0, "with_defects": 8.56}, "with boundaries that limit free paths to 100 nm, at 300 K": {"pure": 22.2, "with_defects": 13.6}, "with boundaries that limit free paths to 1000 nm, at 300 K": {"pure": 36.3, "with_defects": 17.6}}, "below_which_half_of_the_heat_is_carried_by_relaxation_times_at_300_K": {"frequency_THz": {"pure": 2.4}, "free_path_nm": {"pure": 98}}, "mean_scattering_rates_of_phonons_at_300_K_per_ns": {"1.5 THz": {"by_their_mass_alone": 1.1, "in_the_pure_crystal": 14}, "2 THz": {"by_their_mass_alone": 5.8, "in_the_pure_crystal": 22}, "3 THz": {"by_their_mass_alone": 23, "in_the_pure_crystal": 72}, "4 THz": {"by_their_mass_alone": 17, "in_the_pure_crystal": 120}}}, "lowest_resonance": {"frequency_THz": 1.5}, "the_guest's_neighbours": [{"to": "1 O", "distance_Å": 2.04, "stretching_constant_eV_per_Å2": 11.2}, {"to": "2 O", "distance_Å": 2.12, "stretching_constant_eV_per_Å2": 7.1}, {"to": "1 O", "distance_Å": 2.14, "stretching_constant_eV_per_Å2": 6.2}], "Zn's_neighbours_in_the_pure_crystal": [{"to": "3 O", "distance_Å": 1.97, "stretching_constant_eV_per_Å2": 6.0}, {"to": "1 O", "distance_Å": 1.98, "stretching_constant_eV_per_Å2": 5.6}], "principal_stiffnesses_against_moving_that_atom_alone_eV_per_Å2": {"Sb": [15.7, 16.4, 17.4], "Zn in the pure crystal": [10.8, 11.5, 11.5]}}, "HSE06": {"mean_conductivity_at_300_K_without_free_carriers_W_per_m_K": {"pure": 51.5, "1e17 per cm³": 51.3, "1e18 per cm³": 49.3, "1e19 per cm³": 40.0, "1e20 per cm³": 21.8, "1e21 per cm³": 6.71}, "defects_per_cm3_that_lower_it_by": {"a tenth": 2.8e+18, "half": 6.3e+19}, "with_1e20_defects_per_cm3": {"fall_at_300_K_percent": 58, "added_thermal_resistivity_at_300_K_m_K_per_kW": 26, "conductivity_at_300_K_with_part_of_the_scattering_W_per_m_K": {"the change of mass alone": 42.0, "the change of the bonds alone": 22.3}, "other_conductivities_W_per_m_K": {"across c, at 300 K": {"pure": 50.4, "with_defects": 21.4}, "along c, at 300 K": {"pure": 53.7, "with_defects": 22.6}, "at 200 K": {"pure": 88.8, "with_defects": 28.4}, "at 400 K": {"pure": 35.4, "with_defects": 17.6}, "at 600 K": {"pure": 21.1, "with_defects": 12.6}, "with boundaries that limit free paths to 20 nm, at 300 K": {"pure": 11.0, "with_defects": 8.43}, "with boundaries that limit free paths to 100 nm, at 300 K": {"pure": 22.6, "with_defects": 13.4}, "with boundaries that limit free paths to 1000 nm, at 300 K": {"pure": 39.1, "with_defects": 17.4}}, "below_which_half_of_the_heat_is_carried_by_relaxation_times_at_300_K": {"frequency_THz": {"pure": 2.3}, "free_path_nm": {"pure": 140}}, "mean_scattering_rates_of_phonons_at_300_K_per_ns": {"1.5 THz": {"by_their_mass_alone": 0.9, "in_the_pure_crystal": 11}, "2 THz": {"by_their_mass_alone": 4.5, "in_the_pure_crystal": 18}, "3 THz": {"by_their_mass_alone": 31, "in_the_pure_crystal": 66}, "4 THz": {"by_their_mass_alone": 20, "in_the_pure_crystal": 130}}}, "lowest_resonance": {"frequency_THz": 1.6}, "the_guest's_neighbours": [{"to": "1 O", "distance_Å": 2.02, "stretching_constant_eV_per_Å2": 12.2}, {"to": "2 O", "distance_Å": 2.09, "stretching_constant_eV_per_Å2": 7.6}, {"to": "1 O"}], "Zn's_neighbours_in_the_pure_crystal": [{"to": "3 O", "distance_Å": 1.98, "stretching_constant_eV_per_Å2": 5.6}, {"to": "1 O", "distance_Å": 1.99}], "principal_stiffnesses_against_moving_that_atom_alone_eV_per_Å2": {"Sb": [16.5, 17.2, 18.3], "Zn in the pure crystal": [10.6, 11.4, 11.4]}}, "PBEsol": {"no_result": "Its force constants in PBEsol, in the small supercell, leave one distortion unstable, but relaxing along that gained under 1 meV. So either its well is too flat for these force constants to resolve, or the single k-point has softened it, and no harmonic scattering rates can be given."}}, "structure": {"host": {"cell_in_Å": {"r²SCAN": {"a": 3.241, "c": 5.22}, "HSE06": {"a": 3.255, "c": 5.244}, "PBEsol": {"a": 3.236, "c": 5.225}}, "sites_in_r²SCAN": [["Zn", "2b", 0.3333, 0.6667, -0.0003], ["O", "2b", 0.3333, 0.6667, 0.3793]], "starting_structure": "a measured one from the Crystallography Open Database"}, "the_guest's_place_in_r²SCAN_as_fractions_of_the_cell": [0.292, 0.585, 0.015], "nearby_atoms_in_r²SCAN_in_Å_from_the_guest_with_x_along_a_and_y_in_the_plane_of_a_and_b": [["Sb", 0.0, 0.0, 0.0], ["O", 0.0, 1.94, -0.66], ["O", 1.8, -0.73, -0.83], ["O", -1.8, -0.74, -0.83], ["O", 0.01, 0.31, 2.12], ["Zn", 1.68, -2.63, -0.09], ["Zn", -1.67, -2.63, -0.09], ["Zn", -1.67, -0.71, 2.63], ["Zn", 1.68, -0.71, 2.63], ["O", 0.0, 0.19, -3.3], ["Zn", -3.35, 0.25, -0.07], ["Zn", 1.68, -0.74, -2.83], ["Zn", 3.36, 0.25, -0.07], ["Zn", -1.68, -0.74, -2.83], ["Zn", 0.0, 2.07, -2.75], ["Zn", -1.65, 3.03, -0.05], ["Zn", 0.0, 2.22, 2.65], ["Zn", 1.66, 3.03, -0.05]]}, "notes": {"on all the methods": ["These values are for this defect alone, spread at random, with no clusters or precipitates. The higher concentrations may be far more than the crystal can dissolve.", "A charged defect comes with free carriers or with other defects that balance its charge, and their own scattering is left out, as is any heat that carriers conduct. For a shallow dopant, the free carriers can scatter more than the dopant does.", "The charge's pull on the ions is included only within the supercell. In 16 tests in r²SCAN, carrying it on to 11 Å by Coulomb's law typically raised the added resistivity by about 10% (from −4 to +21%), so it's probably a little low here, unless other charges screen that pull. The rates at the lowest frequencies typically rose by half, and at most nearly threefold, while some others fell. In 56 more tests it moved the lowest resonance by over 10% in about a tenth, and at most by a factor of two.", "Spin–orbit coupling is left out.", "In r²SCAN, the added resistivity at 1e20 per cm³ changes by 4% without the finest mesh of wavevectors, by relaxation times, and by 0.22% if the second neighbours' own force constants come from the strain alone.", "The pure crystal's own force constants and scattering rates were calculated once beforehand, in 715 core-hours, which the runs below leave out.", "VASP prints its BRMIX warning once in a charged cell's first, rough run, since that starts from neutral atoms' density. That one is harmless."]}, "run_times": ["r²SCAN relaxation in VASP, 4 runs (72 to 192 atoms): 791 to 2,238 s each on 32 vCPUs (AMD EPYC, Intel Xeon).", "r²SCAN relaxation in VASP (72 atoms): 215 s on 16 vCPUs (AMD EPYC).", "r²SCAN force constants in VASP, 3 runs (72 atoms): 2,047 to 3,313 s each on 16 vCPUs (AMD EPYC, Intel Xeon).", "the change in the force constants, and the supercell's stability, 10 runs: 1 to 2 s each on 4 vCPUs (AMD EPYC).", "r²SCAN force constants in VASP, 4 runs (192 atoms): 2,984 to 4,850 s each on 32 vCPUs (AMD EPYC, Intel Xeon).", "the T-matrix, and the Boltzmann equation in phono3py, 2 runs: 204 to 216 s each on 16 vCPUs (Intel Xeon).", "the scattering's phase shifts, for any resonances, 2 runs: 60 to 72 s each on 16 vCPUs (AMD EPYC, Intel Xeon).", "HSE06 relaxation in VASP (72 atoms): 872 s on 32 vCPUs (AMD EPYC).", "HSE06 force constants in VASP, 4 runs (72 atoms): 1,092 to 1,555 s each on 32 vCPUs (AMD EPYC).", "PBEsol relaxation in VASP, 3 runs (72 atoms): 424 to 1,129 s each on 16 vCPUs (AMD EPYC).", "PBEsol force constants in VASP, 2 runs (72 atoms): 314 to 1,270 s each on 16 vCPUs (AMD EPYC, Intel Xeon)."]}